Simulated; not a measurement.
{"formula": "Rb2KPaF8", "space_group": "I-4m2", "property": "effective masses", "method": {"name": "r²SCAN without spin–orbit coupling or phonons, as the bare bands' conductivity masses, averaged over each edge's carriers at 300 K", "program": "The DFT code and BoltzTraP2 26.3.1"}, "notes": ["A carrier's mass is the harmonic mean over directions.", "The distance to the next band is the least at one k-point, among the states within 0.1 eV of the edge.", "A density-of-states mass gives the effective density of states at 300 K, and can lie under the conductivity mass where a band isn't parabolic.", "Values are capped at 50 mₑ. A heavier mass is only rough, and the interpolation's noise can make it far too light.", "In reality an actinide's 5f bands are much changed by spin–orbit coupling and by correlation, which are left out, so the figures for any edge that is made of them are only a rough guide.", "Coordinates of k are in the reciprocal axes of the conventional cell.", "The remaining notes are on the crystal's structure and ground state.", "Few compounds of Pa have been made, so a missing competing phase is likelier than usual.", "Where empty 5f levels set the gap, that in r²SCAN can be far narrower than a hybrid functional's, and we haven't tested it against measurement.", "With spin–orbit coupling a gap in r²SCAN is usually too narrow, so it needn't be nearer the real one than the gap without."], "caution": "Some of these results are doubtful; see the notes after them.", "values": {"electron_mass_mₑ": "over 50", "electron_masses_by_direction_mₑ": {"in the ab plane": "over 50", "along c": "over 50"}, "electron_density_of_states_mass_mₑ": "over 50", "conduction_bottom_at": "Γ", "distance_to_the_next_conduction_band_eV": 0.0, "hole_mass_mₑ": 36, "hole_masses_by_direction_mₑ": {"in the ab plane": 29, "along c": "over 50"}, "hole_density_of_states_mass_mₑ": 26, "effective_density_of_valence_states_at_300_K_per_cm3": 3.4e+21, "valence_top_at": "Γ", "distance_to_the_next_valence_band_eV": 0.0}, "structure": {"cell": {"a": 6.147, "c": 11.865}, "sites": [["Rb", "2a", 0, 0, 0], ["Rb", "2c", 0, 0.5, 0.25], ["K", "2b", 0, 0, 0.5], ["Pa", "2d", 0, 0.5, 0.75], ["F", "16j", 0.2055, 0.2896, 0.642]], "relaxed_in": "r²SCAN", "starting_structure": "a calculated one from the Alexandria database"}, "ground_state": {"method": "r²SCAN", "program": "dft", "energy_above_hull_meV_per_atom": 3, "magnetic_order": "none"}, "notes_on_the_results": {"notes": ["Electrons, whose edge lies at Γ: 290 mₑ in the ab plane and 480 along c, with a harmonic mean of 330. Their density-of-states mass, with all bands and valleys, is 68 mₑ. At the edge's own wavevector, the next band lies 0.03 eV higher. Among the states within 0.1 eV of the edge, that vertical distance falls to zero.", "Holes, whose edge lies at Γ: 28.9 mₑ in the ab plane and 71 along c, with a harmonic mean of 36.0. Their density-of-states mass, with all bands and valleys, is 26.4 mₑ. At the edge's own wavevector, the next band lies 0.04 eV lower. Among the states within 0.1 eV of the edge, that vertical distance falls to zero.", "With spin–orbit coupling the conduction bottom is at the zone-boundary point k = (0.5, 0, 0.5), so the electrons' masses may differ from these.", "The interpolation failed our checks on a uniform k-mesh of 245 points, so these masses are from one of 800, with any finer points near the band edges."], "on_the_method": {"known_error": "We have no test on bands as narrow as its electrons' and holes', whose masses depend strongly on the functional, and whose real carriers often hop as small polarons."}}, "run_times": {"this_property": ["r²SCAN single point with band energies, 3 runs (12 atoms, 75 k-points): from 9 s (bands at 30 k-points) to 17 s (bands at 77 k-points) on 4 vCPUs (AMD EPYC), summing to 35 s.", "r²SCAN single point with band energies, 6 runs (12 atoms, 75 k-points): from 8 s (bands at 162 k-points) to 29 s (bands at 320 k-points) on 16 vCPUs, summing to 98 s.", "BoltzTraP2, band interpolation and Boltzmann transport, 2 runs (12 atoms, 11 bands): 9 s (71 irreducible k-points) and 13 s (232 irreducible k-points) on 4 vCPUs (AMD EPYC).", "Together these used 30 vCPU-minutes."]}}